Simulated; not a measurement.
{"formula": "NaSn2SbCl8", "space_group": "P2/m", "property": "spin–orbit splittings at the band edges", "method": {"name": "r²SCAN with spin–orbit coupling", "program": "dft", "known_error": "In our tests on 11 semiconductors with no atom heavier than tellurium, r²SCAN's split-off energies were typically 5% under the measured ones (in Carrier and Wei, arXiv:cond-mat/0403409), while its gaps are usually too narrow, and its spin splittings have had only one test against measurement (Sakano et al., arXiv:1205.3005)."}, "notes": ["The bands, and so the gap, were made self-consistent with spin–orbit coupling, with no atom moved.", "The crystal has an inversion, which with time reversal keeps every level twofold, so no band's spins are split.", "Coordinates of k are in the reciprocal axes of the conventional cell.", "The remaining notes are on the crystal's structure and ground state.", "The gap of a halide in r²SCAN+rVV10 is typically 25 to 35% too narrow, by our tests.", "With spin–orbit coupling a gap in r²SCAN+rVV10 is usually too narrow, so it needn't be nearer the real one than the gap without."], "structure": {"cell": {"a": 6.368, "b": 8.133, "c": 6.662, "beta": 91.33}, "sites": [["Na", "1a", 0, 0, 0], ["Sn", "2l", 0.5, 0.2466, 0.5], ["Sb", "1b", 0, 0.5, 0], ["Cl", "2m", 0.2659, 0, 0.6518], ["Cl", "2n", 0.2223, 0.5, 0.6713], ["Cl", "4o", 0.2415, 0.2577, 0.1468]], "relaxed_in": "r²SCAN+rVV10", "starting_structure": "a calculated one from the Alexandria database"}, "values": {"r²SCAN_gap_without_the_coupling_eV": 2.23, "r²SCAN_gap_with_the_coupling_eV": 2.04, "valence_top_at": "zone-boundary point k = (0, 0.5, 0)", "conduction_bottom_at": "zone-boundary point k = (0.5, 0.5, 0)", "valence_spin_splitting_meV": 0, "valence_spin_splitting_coefficient_α_eV_Å": 0, "conduction_spin_splitting_meV": 0, "conduction_spin_splitting_coefficient_α_eV_Å": 0}, "ground_state": {"method": "r²SCAN+rVV10", "program": "dft", "energy_above_hull_meV_per_atom": 63, "magnetic_order": "none"}, "notes_on_the_results": {"notes": ["Without the coupling, neither edge is a threefold level that lies clear of the other bands, so no split-off energy is given."]}, "run_times": {"this_property": ["r²SCAN single point, 2 runs (12 atoms): 9 s (36 k-points) and 19 s (108 k-points) on 4 vCPUs (Intel Xeon).", "r²SCAN single point with band energies (12 atoms, 36 k-points, bands at 89 k-points): 13 s on 16 vCPUs (Intel Xeon).", "r²SCAN single point with band energies, 2 runs (12 atoms, 36 k-points): 15 s (bands at 15 k-points) and 23 s (bands at 40 k-points) on 4 vCPUs (Intel Xeon).", "r²SCAN+SOC single point with band energies (12 atoms, 36 k-points, with a search for the band edges over many further k-points): 17 s on 16 vCPUs (Intel Xeon).", "Together these used 12 vCPU-minutes."]}}